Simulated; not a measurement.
{"formula": "C22H28I4N4O2PtS2", "space_group": "P-1", "property": "electric field gradients and quadrupole couplings", "method": {"name": "r²SCAN+rVV10", "program": "dft", "known_error": "In our tests on 74 crystals, 83 quadrupole couplings of various elements lay typically 10% from the measured ones, and within 25% four times in five, though small ones can be far off."}, "notes": ["The gradients are for atoms at rest. Vzz is the tensor's principal value of largest size. A coupling is the size of eQVzz/h, for the isotope's tabulated quadrupole moment Q (Stone, IAEA, INDC(NDS)-0833, 2021). A site's number counts its element's sites in the structure's order.", "Spin–orbit coupling is left out, which can move the gradients at and beside Pt and I. In our tests it moved some heavy elements' by next to nothing, and Bi's in Bi₂Se₃ by over half.", "Our tests had no ²H, and no ¹⁴N in a molecule. Where water or a CH₃, NH₃ or NH₄ group turns, a measured coupling is an average, and can be far smaller.", "The remaining notes are on the crystal's structure and ground state.", "With spin–orbit coupling a gap in r²SCAN+rVV10 is usually too narrow, so it needn't be nearer the real one than the gap without."], "caution": "Some of these results are doubtful; see the notes after them.", "values": {"sites": {"N1": {"Vzz_1e21_V_per_m2": -6.02, "asymmetry": 0.51, "isotope": "14N", "quadrupole_coupling_size_MHz": 2.97, "highest_NQR_line_MHz": 2.61}, "N2": {"Vzz_1e21_V_per_m2": -7.33, "asymmetry": 0.38, "isotope": "14N", "quadrupole_coupling_size_MHz": 3.62, "highest_NQR_line_MHz": 3.06}, "H1": {"Vzz_1e21_V_per_m2": 3.03, "asymmetry": 0.18, "isotope": "2H", "quadrupole_coupling_size_MHz": 0.209, "highest_NQR_line_MHz": 0.167}, "H2": {"Vzz_1e21_V_per_m2": 2.64, "asymmetry": 0.06, "isotope": "2H", "quadrupole_coupling_size_MHz": 0.183, "highest_NQR_line_MHz": 0.14}, "H3": {"Vzz_1e21_V_per_m2": 2.82, "asymmetry": 0.01, "isotope": "2H", "quadrupole_coupling_size_MHz": 0.195, "highest_NQR_line_MHz": 0.147}, "H4": {"Vzz_1e21_V_per_m2": 2.78, "asymmetry": 0.03, "isotope": "2H", "quadrupole_coupling_size_MHz": 0.192, "highest_NQR_line_MHz": 0.146}, "H5": {"Vzz_1e21_V_per_m2": 3.42, "asymmetry": 0.19, "isotope": "2H", "quadrupole_coupling_size_MHz": 0.236, "highest_NQR_line_MHz": 0.189}, "H6": {"Vzz_1e21_V_per_m2": 2.8, "asymmetry": 0.04, "isotope": "2H", "quadrupole_coupling_size_MHz": 0.193, "highest_NQR_line_MHz": 0.147}, "H7": {"Vzz_1e21_V_per_m2": 2.74, "asymmetry": 0.02, "isotope": "2H", "quadrupole_coupling_size_MHz": 0.189, "highest_NQR_line_MHz": 0.143}, "H8": {"Vzz_1e21_V_per_m2": 2.71, "asymmetry": 0.03, "isotope": "2H", "quadrupole_coupling_size_MHz": 0.187, "highest_NQR_line_MHz": 0.142}, "H9": {"Vzz_1e21_V_per_m2": 2.66, "asymmetry": 0.06, "isotope": "2H", "quadrupole_coupling_size_MHz": 0.184, "highest_NQR_line_MHz": 0.141}, "H10": {"Vzz_1e21_V_per_m2": 2.82, "asymmetry": 0.04, "isotope": "2H", "quadrupole_coupling_size_MHz": 0.195, "highest_NQR_line_MHz": 0.148}, "H11": {"Vzz_1e21_V_per_m2": 2.8, "asymmetry": 0.08, "isotope": "2H", "quadrupole_coupling_size_MHz": 0.194, "highest_NQR_line_MHz": 0.149}, "H12": {"Vzz_1e21_V_per_m2": 2.81, "asymmetry": 0.05, "isotope": "2H", "quadrupole_coupling_size_MHz": 0.194, "highest_NQR_line_MHz": 0.148}, "H13": {"Vzz_1e21_V_per_m2": 2.88, "asymmetry": 0.05, "isotope": "2H", "quadrupole_coupling_size_MHz": 0.199, "highest_NQR_line_MHz": 0.152}, "H14": {"Vzz_1e21_V_per_m2": 2.85, "asymmetry": 0.06, "isotope": "2H", "quadrupole_coupling_size_MHz": 0.197, "highest_NQR_line_MHz": 0.15}, "Pt": {"Vzz_1e21_V_per_m2": null}, "C1": {"Vzz_1e21_V_per_m2": 1.93, "asymmetry": 0.97}, "C2": {"Vzz_1e21_V_per_m2": 0.53, "asymmetry": 0.72}, "C3": {"Vzz_1e21_V_per_m2": 3.61, "asymmetry": 0.07}, "C4": {"Vzz_1e21_V_per_m2": -0.79, "asymmetry": 0.96}, "C5": {"Vzz_1e21_V_per_m2": 3.34, "asymmetry": 0.92}, "C6": {"Vzz_1e21_V_per_m2": 1.85, "asymmetry": 0.97}, "C7": {"Vzz_1e21_V_per_m2": 3.48, "asymmetry": 0.18}, "C8": {"Vzz_1e21_V_per_m2": 3.09, "asymmetry": 0.15}, "C9": {"Vzz_1e21_V_per_m2": 3.16, "asymmetry": 0.03}, "C10": {"Vzz_1e21_V_per_m2": 2.99, "asymmetry": 0.07}, "C11": {"Vzz_1e21_V_per_m2": 3.45, "asymmetry": 0.13}, "O": {"Vzz_1e21_V_per_m2": -15.4, "asymmetry": 0.14, "isotope": "17O", "quadrupole_coupling_size_MHz": 9.51, "highest_NQR_line_MHz": 2.84}, "S": {"Vzz_1e21_V_per_m2": 18.6, "asymmetry": 0.35, "isotope": "33S", "quadrupole_coupling_size_MHz": 31.2, "highest_NQR_line_MHz": 15.9}, "I1": {"Vzz_1e21_V_per_m2": 58.0, "asymmetry": 0.27, "Vzz_axis": "towards a neighbouring Pt", "isotope": "127I", "quadrupole_coupling_size_MHz": 965, "highest_NQR_line_MHz": 285}, "I2": {"Vzz_1e21_V_per_m2": 118, "asymmetry": 0.05, "Vzz_axis": "towards a neighbouring I", "isotope": "127I", "quadrupole_coupling_size_MHz": 1964, "highest_NQR_line_MHz": 589}}}, "structure": {"cell": {"a": 8.438, "b": 9.267, "c": 9.941, "alpha": 76.25, "beta": 78.73, "gamma": 85.98}, "sites": [["N", "2i", 0.0126, 0.6704, 0.7187], ["N", "2i", 0.1026, 0.0944, 0.2844], ["H", "2i", 0.0333, 0.3186, 0.3711], ["H", "2i", 0.0448, 0.4924, 0.8848], ["H", "2i", 0.0577, 0.7122, 0.371], ["H", "2i", 0.1235, 0.6793, 0.2005], ["H", "2i", 0.1204, 0.0107, 0.2329], ["H", "2i", 0.1443, 0.5386, 0.3497], ["H", "2i", 0.1636, 0.468, 0.5801], ["H", "2i", 0.1782, 0.3278, 0.7308], ["H", "2i", 0.2245, 0.5674, 0.7763], ["H", "2i", 0.2687, 1.0031, 0.6431], ["H", "2i", 0.3124, 0.8726, 0.2495], ["H", "2i", 0.4431, 0.7884, 0.7277], ["H", "2i", 0.446, 0.382, 0.4285], ["H", "2i", 0.486, 0.6623, 0.3326], ["Pt", "1a", 0, 0, 0], ["C", "2i", 0.0145, 0.2142, 0.2233], ["C", "2i", 0.0647, 0.6296, 0.3082], ["C", "2i", 0.1019, 0.5371, 0.7752], ["C", "2i", 0.1035, 0.4225, 0.6886], ["C", "2i", 0.1724, 0.0839, 0.4019], ["C", "2i", 0.2742, 0.9504, 0.4433], ["C", "2i", 0.3145, 0.926, 0.5772], ["C", "2i", 0.3362, 0.8541, 0.3558], ["C", "2i", 0.4132, 0.8064, 0.6236], ["C", "2i", 0.436, 0.7346, 0.4025], ["C", "2i", 0.4744, 0.7104, 0.536], ["O", "2i", 0.1492, 0.1812, 0.4692], ["S", "2i", 0.0636, 0.7835, 0.9229], ["I", "2i", 0.3079, 0.0539, 0.9368], ["I", "2i", 0.4318, 0.3696, 0.9885]], "relaxed_in": "r²SCAN+rVV10", "starting_structure": "a measured one from the Crystallography Open Database"}, "ground_state": {"method": "r²SCAN+rVV10", "program": "dft", "energy_above_hull_meV_per_atom": 187, "magnetic_order": "none"}, "notes_on_the_results": {"notes": ["In 10²¹ V/m², Vzz comes out as −13.6 (asymmetry 0.99) at Pt. That isn't given as a value, since it's what is left of large parts that cancel, on which our codes have disagreed.", "By Löwdin's projections, I1's p orbital along the axis of Vzz holds 1.49 electrons, and the two across it 1.88 each on average; I2's p orbital along the axis of Vzz holds 1.19 electrons, and the two across it 1.97 each on average. These counts move charge from anions to cations, so they compare only between sites with like neighbours, and to about 0.03 electron. In our tests such counts followed large changes of a gradient, but not always those of about 10%.", "Where the asymmetry is near 1, Vzz's sign and axis say little.", "The remaining notes are on the crystal's structure and ground state.", "In our tests on crystals of molecules, so narrow a gap in r²SCAN+rVV10 was typically 25 to 40% narrower than HSE06's."]}, "run_times": {"this_property": ["r²SCAN+rVV10 single point with electric field gradients (63 atoms, 60 k-points): 34 s on 16 vCPUs (AMD EPYC).", "r²SCAN+rVV10 single point (63 atoms, 60 k-points): 52 s on 16 vCPUs (AMD EPYC).", "Together these used 23 vCPU-minutes."]}}